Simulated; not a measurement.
{"formula": "Gd3BiO4Br4", "space_group": "Amm2", "property": "Mössbauer parameters", "of": {"nucleus": "155Gd"}, "method": {"name": "r²SCAN+rVV10", "program": "dft", "known_error": "In our tests its isomer shifts missed 17 measured ones by 0.02 mm/s on average, of a range of 0.7."}, "notes": ["The parameters are for atoms at rest. Velocities are for the γ ray of 86.5 keV. The coupling is eQVzz, for the ground level's tabulated quadrupole moment Q of +1270 mb (Stone, IAEA, INDC(NDS)-0833, 2021). A site's number counts its element's sites in the structure's order.", "The isomer shift is against a source in SmPd₃, from the density at the nucleus by a straight line that is fitted to the measured shifts of 17 sites. Thirteen of those sites are in closely related silicides, and none is in an oxide. In our tests on three metals, Vzz was 0.4 to 1.6 times the measured one.", "Spin–orbit coupling is left out, which can move the gradients at and beside Gd and Bi. In our tests it moved some heavy elements' by next to nothing, and Bi's in Bi₂Se₃ by over half.", "The gradients are those of the magnetic state, whose order, uneven filling of the orbitals or slight distortion can give a site a gradient or an asymmetry that the structure's symmetry forbids.", "The remaining notes are on the crystal's structure and ground state.", "Without spin–orbit coupling, a wide gap in r²SCAN+rVV10 of an oxide of Bi is typically within about 10% of the measured edge of absorption.", "With spin–orbit coupling a gap in r²SCAN+rVV10 is usually too narrow, so it needn't be nearer the real one than the gap without.", "r²SCAN+rVV10 can choose the wrong magnetic order, or give one to a crystal that really has none."], "caution": "The crystal's structure or ground state is in some doubt; see the notes after the results.", "structure": {"cell": {"a": 3.884, "b": 7.8, "c": 16.206}, "sites": [["Gd", "2a", 0, 0, 0], ["Gd", "4e", 0.5, 0.248, 0.1463], ["Bi", "2a", 0, 0, 0.5003], ["O", "2b", 0.5, 0, 0.0752], ["O", "2b", 0.5, 0, 0.5728], ["O", "4d", 0, 0.2465, 0.5734], ["Br", "2a", 0, 0, 0.2436], ["Br", "2a", 0, 0, 0.7402], ["Br", "4e", 0.5, 0.2321, 0.9011]], "relaxed_in": "r²SCAN+rVV10", "starting_structure": "a calculated one, made by putting other elements into a structure from the Materials Project or the Crystallography Open Database and relaxing it with the learned potential PET-OMat"}, "values": {"sites": {"Gd1": {"isomer_shift_mm_per_s": 0.54, "quadrupole_coupling_mm_per_s": 5.5, "Vzz_1e21_V_per_m2": 12.5, "asymmetry": 0.16, "Vzz_axis": "along c"}, "Gd2": {"isomer_shift_mm_per_s": 0.52, "quadrupole_coupling_mm_per_s": 5.99, "Vzz_1e21_V_per_m2": 13.6, "asymmetry": 0.03, "Vzz_axis": "along c"}}, "mean_isomer_shift_mm_per_s": 0.53}, "ground_state": {"method": "r²SCAN+rVV10", "program": "dft", "energy_above_hull_meV_per_atom": 0, "magnetic_order": "antiferromagnetic", "kind_of_order_is_decided_in_this_method": false}, "notes_on_the_results": {"notes": ["No hyperfine field is given, since in our tests at Eu and Gd its contact part was 3 to 8 times the whole measured field.", "The remaining notes are on the crystal's structure and ground state.", "The crystal's relaxation moved far from the starting structure.", "The magnetic order is undecided, since the lowest states are too close to rank with confidence.", "The gap depends on the order: in r²SCAN+rVV10 and on the same k-points, another state, with a net moment of 7.0 μB per formula unit, has a gap that is 0.08 eV narrower."]}, "run_times": {"this_property": ["r²SCAN+rVV10 single point with electric field gradients (24 atoms, 120 k-points, spin-polarised): 4.8 min on 16 vCPUs (Intel Xeon)."]}}